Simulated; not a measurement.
{"formula": "WO3", "space_group": "P-1", "property": "self-trapping of a carrier as a small polaron", "of": {"carrier": "electron"}, "method": {"name": "r²SCAN supercell at one k-point, searched from several distortions in PBEsol, with the carrier's self-interaction avoided by taking its energy from an orbital of the distorted, neutral cell and its forces from a run with a twentieth of it", "program": "VASP 6.6.1, with our DFT code for the permittivities", "known_error": "In 34 cases in oxides and halides, of which only three were free holes, it agreed with measurement on whether a carrier traps itself."}, "notes": ["A starting distortion around a single atom was calculated for W, and for no other element. A lower state may have been missed, since the starting structures covered three of the four sites of W.", "Only a few of the crystal's bonds and sites were distorted, so a trap elsewhere isn't ruled out.", "The values leave out spin–orbit coupling.", "The remaining notes are on the crystal's structure and ground state.", "The gap in r²SCAN is typically 20 to 30% too narrow, by our tests."], "structure": {"cell": {"a": 7.361, "b": 7.525, "c": 7.734, "alpha": 89.02, "beta": 89.31, "gamma": 89.33}, "sites": [["W", "2i", 0.2429, 0.022, 0.284], ["W", "2i", 0.2488, 0.5244, 0.2167], ["W", "2i", 0.2514, 0.5292, 0.7192], ["W", "2i", 0.257, 0.0267, 0.7815], ["O", "2i", -0.0001, 0.9667, 0.2828], ["O", "2i", 0.0019, 0.4663, 0.7805], ["O", "2i", 0.2178, 0.5351, 0.4947], ["O", "2i", 0.2154, 0.0342, 1.0052], ["O", "2i", 0.2169, 0.2586, 0.276], ["O", "2i", 0.214, 0.7588, 0.7693], ["O", "2i", 0.2855, 0.7589, 0.2246], ["O", "2i", 0.2835, 0.2585, 0.731], ["O", "2i", 0.2823, 0.488, 0.9947], ["O", "2i", 0.2843, 0.9871, 0.5054], ["O", "2i", 0.4979, 0.4655, 0.282], ["O", "2i", 0.4996, 0.0331, 0.2153]], "relaxed_in": "r²SCAN", "starting_structure": "a measured one from the Crystallography Open Database"}, "values": {"trapping_energy_eV": 0.0}, "ground_state": {"method": "r²SCAN", "program": "our DFT code", "energy_above_hull_meV_per_atom": 0, "magnetic_order": "none"}, "notes_on_the_results": {"notes": ["The supercell has 64 atoms, and its images lie 10.5 Å apart. In that cell, at one mean-value k-point, away from Γ, VASP relaxed four starting distortions with PBEsol, in which none bound the electron, and then the likeliest of them with r²SCAN. In r²SCAN, at that k-point, the undistorted cell's lowest empty orbital is 84% on W and 16% on O, counting only what lies within spheres about the atoms, which would miss much of it if it is s-like.", "No self-trapped electron was found. From the likeliest starting structure it spread too far to count as localised in both functionals, even when the forces that it exerts on the atoms were artificially increased. So the trapping energy is given as 0. A large polaron, wider than the cell, isn't ruled out."]}, "run_times": {"this_property": ["Our DFT code, r²SCAN single point (32 atoms, 3×3×3 k-mesh): 17 s on 4 vCPUs (Intel Xeon 6975P-C).", "Our DFT code, r²SCAN DFPT Γ-point phonons, permittivity and Born charges with their ground state (32 atoms, 36 k-points, further k-points of its own for the field's response): 4.0 min on 16 vCPUs (AMD EPYC).", "pydefect, finite-size charge corrections, 5 runs: 3 s each on 4 vCPUs (AMD EPYC), summing to 15 s."]}}